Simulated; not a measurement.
{"formula": "RuBrF4", "space_group": "P1", "property": "magnetic ordering temperature, exchange couplings and magnons", "method": {"name": "r²SCAN+rVV10 fit to collinear orders' energies, with a classical Monte Carlo", "program": "The DFT code and UppASD 6.0.2", "known_error": "On insulators in our tests, it came within a quarter of the measured ordering temperature for 8 of 17, and was mostly too high."}, "notes": ["These values belong to the calculated collinear order, which may well not be the real one, and another order would have others.", "The couplings are from the energies of collinear orders, with the relaxed crystal held. 22 runs were made, in cells of up to 24 atoms. The k-meshes have 90 to 192 points.", "The Curie–Weiss temperature is much rougher than an ordering temperature, and can have the wrong sign where couplings compete.", "A coupling's neighbours are the number of such pairs that an atom of its first site has, on average.", "With the same couplings, quantum spins S would have mean-field and Curie–Weiss temperatures (S + 1)/S times as large as these classical ones.", "An element's sites are numbered as they come in the structure.", "The remaining notes are on the crystal's structure and ground state.", "Without a U, the gap in r²SCAN+rVV10 of a compound with moments on an open d shell can be several times too narrow.", "r²SCAN+rVV10 can choose the wrong magnetic order, or give one to a crystal that really has none."], "caution": "Some of these results are doubtful; see the notes after them.", "values": {"curie_temperature_K": 5.8, "mean_field_temperature_K": 17, "curie_weiss_temperature_K": -20, "model_keeps_the_order": true, "magnon_bandwidth_meV": 4.4, "mean_spins_with_what_they_induce_μB": {"Ru1": 2.0, "Ru2": 2.0}, "chief_couplings": [{"pair": "Ru1–Ru2", "distance_Å": 3.61, "neighbours": 1, "spins": "opposed", "J_meV": -2.09}, {"pair": "Ru1–Ru2", "distance_Å": 3.61, "neighbours": 1, "spins": "opposed", "J_meV": -1.29}, {"pair": "Ru1–Ru2", "distance_Å": 3.61, "neighbours": 1, "spins": "opposed", "J_meV": -1.0}, {"pair": "Ru1–Ru2", "distance_Å": 3.61, "neighbours": 1, "spins": "opposed", "J_meV": -0.38}, {"pair": "Ru2–Ru2", "distance_Å": 4.94, "neighbours": 2, "spins": "parallel", "J_meV": -0.29}, {"pair": "Ru2–Ru2", "distance_Å": 5.27, "neighbours": 2, "spins": "parallel", "J_meV": -0.22}, {"pair": "Ru2–Ru2", "distance_Å": 7.22, "neighbours": 2, "spins": "parallel", "J_meV": 0.17}, {"pair": "Ru1–Ru1", "distance_Å": 5.27, "neighbours": 2, "spins": "parallel", "J_meV": -0.13}]}, "structure": {"cell": {"a": 4.939, "b": 5.274, "c": 9.385, "alpha": 115.11, "beta": 93.16, "gamma": 89.97}, "sites": [["Ru", "1a", 0, 0, 0], ["Ru", "1a", 0.5002, 0.4994, 0.9987], ["Br", "1a", 0.1947, 0.7558, 0.4571], ["Br", "1a", 0.6493, 0.7415, 0.5401], ["F", "1a", 0.1207, 0.7952, 0.8028], ["F", "1a", 0.1712, 0.7247, 0.0684], ["F", "1a", 0.3441, 0.2248, 0.068], ["F", "1a", 0.3386, 0.2976, 0.8017], ["F", "1a", 0.6645, 0.7047, 0.1949], ["F", "1a", 0.6565, 0.7744, 0.93], ["F", "1a", 0.83, 0.2748, 0.9307], ["F", "1a", 0.8785, 0.2009, 0.1969]], "relaxed_in": "r²SCAN+rVV10", "starting_structure": "a calculated one from the Alexandria database"}, "ground_state": {"method": "r²SCAN+rVV10", "program": "dft", "energy_above_hull_meV_per_atom": 40, "magnetic_order": "ferrimagnetic", "kind_of_order_is_decided_in_this_method": false}, "notes_on_the_results": {"notes": ["They are fitted to E = −Σ J e·e over pairs of unit vectors, so a positive J favours parallel spins. There are 11 couplings, out to 8.6 Å, which take in those of longer bonds. Of the couplings, 3 are too small to tell from none, and taken as none. The fit has no separate term for 2 bonds within that reach, the shortest at 7.23 Å, so their couplings are either missing or taken in by others. The fit misses the energies by 0.07 meV per spin, where those energies span 4.9 meV per spin. With only 8 of the couplings it misses by 0.12, so the others may be standing in for something else, and the results are rough. In this method it is a metal, whose couplings can reach much further than these cells show, so the fit is rougher than an insulator's.", "All of one atom's couplings add up to: Ru1 +4.51, Ru2 +4.07 meV. In such a sum each counts as positive where it favours this order. In the model, parallel spins lie 4.8 meV per spin above this order, with the structure held.", "In the model this order is stable against every small turn, so no spiral, canting or other order lies lower.", "In one direction its order has next to no stiffness, since its layers or chains are hardly coupled or since couplings cancel, and a lone layer or chain of such spins never quite orders. So the Monte Carlo's figure is only an estimate: the temperature at which the order spreads across the finite sample that was simulated, or across one of its layers. Whether and where the real crystal orders would depend on its anisotropy and on quantum fluctuations, which are left out.", "The magnons are from linear spin-wave theory without anisotropy, and long waves travel at 1.7 km/s in the fastest direction. The long waves' speed in the slowest direction couldn't be settled. The higher magnons would be broadened by the electrons' spin flips.", "The remaining notes are on the crystal's structure and ground state.", "The magnetic order is undecided, since the lowest states are too close to rank with confidence. Its opposed Ru moments are equal, as in an antiferromagnet, and it counts as ferrimagnetic only because no symmetry relates their sites.", "The ground state leaves out spin–orbit coupling, which is strong on Ru, and can change or remove the moments, and with them the order and any gap."]}, "run_times": {"this_property": ["r²SCAN+rVV10 single point, 22 runs (spin-polarised): from 37 s (12 atoms, 192 k-points) to 2.1 min (24 atoms, 96 k-points) on 16 vCPUs, summing to 24 min.", "UppASD, classical Heisenberg Monte Carlo temperature scan with the model's ground state and spin waves (2 spins and 8 couplings per cell, supercells of some thousands of spins): 53 s on 16 vCPUs (AMD EPYC).", "Together these used 6.6 vCPU-hours."]}}